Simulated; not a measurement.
{"formula": "KVO2(SO4)·3H2O", "space_group": "P2_1", "property": "refractive index and optical absorption", "method": {"name": "r²SCAN by independent particles, moved to HSE06's gap, without excitons, local fields, phonons or spin–orbit coupling", "program": "dft", "known_error": "In our tests on 54 crystals with direct gaps over 1.2 eV, it missed the refractive index measured below the gap by 3% on average, while Abbe numbers were about a quarter too high, and absorption near the edge was often only half the measured."}, "notes": ["The onsets share the error of HSE06's gap. In our tests on 35 oxides of early transition metals to which it gave over 4 eV, HSE06's gap was always wider than the measured one, mostly an edge of absorption, by 1.0 eV on average.", "Coordinates of k are in the reciprocal axes of the conventional cell.", "The remaining notes are on the crystal's structure and ground state.", "In a chromate or an alkali metal's vanadate, the gap in r²SCAN can be too wide, as four were by 15 to 23% in our tests."], "values": {"refractive_index_at_long_wavelengths": 1.67, "electronic_permittivity": 2.79, "refractive_index_at_589_nm": 1.7, "refractive_index_at_589_nm_by_polarisation": {"at 4° from a": 1.64, "along b": 1.68, "nearly perpendicular to the ab plane": 1.77}, "birefringence_at_long_wavelengths": 0.116, "birefringence_at_589_nm": 0.125, "abbe_number": 35, "onset_of_direct_absorption_at_1_per_μm_eV": 4.75, "onset_above_band_gap_eV": 0.07, "onset_of_direct_absorption_at_10_per_μm_eV": 4.98, "direct_absorption_at_589_nm_per_μm": 0, "efficiency_of_an_ideal_solar_cell_0.5_μm_thick_by_direct_absorption_percent": 0.0}, "structure": {"cell": {"a": 6.199, "b": 9.666, "c": 6.536, "beta": 107.1}, "sites": [["K", "2a", 0.1963, 0, 0.1868], ["V", "2a", 0.1162, 0.3459, 0.3747], ["H", "2a", 0.0368, 0.1131, 0.6584], ["H", "2a", 0.1841, 0.6174, 0.2606], ["H", "2a", 0.2677, 0.5583, 0.6941], ["H", "2a", 0.3095, 0.4229, 0.8201], ["H", "2a", 0.3914, 0.6937, 0.0764], ["H", "2a", 0.4722, 0.2015, 0.6862], ["S", "2a", 0.4189, 0.8516, 0.7338], ["O", "2a", 0.0418, 0.2903, 0.1325], ["O", "2a", 0.0571, 0.5579, 0.2744], ["O", "2a", 0.1834, 0.2048, 0.5209], ["O", "2a", 0.1849, 0.8739, 0.5833], ["O", "2a", 0.2059, 0.4654, 0.6939], ["O", "2a", 0.3765, 0.716, 0.2162], ["O", "2a", 0.4328, 0.3993, 0.3982], ["O", "2a", 0.4535, 0.7044, 0.7852], ["O", "2a", 0.4555, 0.9378, 0.9228]], "relaxed_in": "r²SCAN", "starting_structure": "a calculated one from the Materials Project"}, "ground_state": {"method": "r²SCAN", "program": "dft", "energy_above_hull_meV_per_atom": 3, "magnetic_order": "none"}, "notes_on_the_results": {"notes": ["Every transition is moved up by 1.39 eV, which makes the least direct gap 4.70 eV, as in HSE06. That is also its band gap, to within 0.02 eV.", "The transition across r²SCAN's least direct gap, at the zone-boundary point k = (0.5, 0, 0), is forbidden or nearly so: its Kane energy 2|p|²/m is under 0.01 eV. No transition at that point up to 3.0 eV higher has a mean Kane energy of 1 eV.", "The polarisations' onsets lie close together: their spread, from where one reaches 1 per μm to where all do, is 0.02 eV.", "Up to 12 eV, the mean ε₂, smoothed, has 6 peaks, of which the lowest in energy and the most prominent are 0.85 at 5.1 eV, 2.6 at 6.7 eV, 1.7 at 8.4 eV and 2.9 at 9.6 eV."]}, "run_times": {"this_property": ["HSE06 single point with band energies (36 atoms, 20 k-points, bands at 8 k-points): 61 s on 16 vCPUs (AMD EPYC).", "r²SCAN single point with independent-particle optics, 2 runs (36 atoms, 48 k-points): 27 s (1 k-point for the optics, 62 empty bands) and 4.4 min (100 empty bands) on 16 vCPUs (AMD EPYC).", "Together these used 94 vCPU-minutes."]}}